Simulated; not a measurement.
{"formula": "PbSe", "space_group": "Fm-3m", "property": "point defect", "of": {"defect": "Se vacancy"}, "method": {"name": "HSE06 supercell at one k-point, with the atoms held where r²SCAN+rVV10 left them after a search in PBEsol, and corrected for its size", "program": "VASP 6.6.1, with our DFT code for the band gap and the permittivities, our DFT code for the step to the valence-band top, and pydefect 0.10.1 for the correction", "known_error": "Seven anion vacancies' levels were 0.5 eV from measured ones on average. Any check of this hybrid's levels against measurement, here or in the notes, used r²SCAN's step from the supercell's highest filled level to the valence-band top. None was repeated with the hybrid's own step, which is used here. That step is calculated in our DFT code, and is taken to be the same in VASP."}, "notes": ["Charges from +2 to 0 were calculated, in a supercell of 54 atoms whose images lie 13.0 Å apart. There, at one mean-value k-point, away from Γ, VASP relaxed seven defect structures with PBEsol, and then, with r²SCAN+rVV10, the best at each charge that the defect held. A relaxation stops, often at its first step in the second functional, once it is predicted to gain under 4 meV more in the first or 8 meV in the second, and that gain is counted. One that runs out of steps may have up to 50 meV left. The size correction (after Kumagai and Oba) uses a static permittivity of over 200.", "The remaining notes are on the crystal's structure and ground state.", "Without spin–orbit coupling, the gap in r²SCAN+rVV10 of a compound of Pb, Bi or Po can be far wider than the real one, as it is in PbTe and Bi₂Te₃.", "With spin–orbit coupling a gap in r²SCAN+rVV10 is usually too narrow, so it needn't be nearer the real one than the gap without."], "caution": "Some of these results are doubtful; see the notes after them.", "structure": {"cell": {"a": 6.14}, "sites": [["Pb", "4a", 0, 0, 0], ["Se", "4b", 0.5, 0.5, 0.5]], "relaxed_in": "r²SCAN+rVV10", "starting_structure": "a calculated one from the Materials Project"}, "values": {"host_band_gap_eV": 0.72, "stable_charges": [2, 0], "further_charges_may_be_stable": true, "transition_levels": [{"charges": "+2/0", "above_valence_band_eV": 0.49, "below_conduction_band_eV": 0.23}]}, "ground_state": {"method": "r²SCAN+rVV10", "program": "our DFT code", "energy_above_hull_meV_per_atom": 0, "magnetic_order": "none"}, "notes_on_the_results": {"notes": ["VASP then ran HSE06 on three of the defect's structures and on the perfect cell, with the atoms held. Those are the states that were stable in r²SCAN or might become so, and the hybrid hasn't tested any other charge. The valence-band top is the perfect cell's highest level, moved by HSE06's own step from its k-point to the true top, and the gap of 0.7 eV is HSE06's by our DFT code. Spin–orbit coupling is left out, and may narrow that gap by up to about 1 eV. The step from the perfect cell's highest filled level to the valence-band top is 0.39 eV, by two HSE06 runs in our DFT code on r²SCAN+rVV10's structures: the perfect supercell at its one k-point, and the crystal's own cell on a k-mesh. Having only one k-point shifts that level, usually downwards through the exact exchange, and counting the step from it cancels that error.", "As the Fermi level rises through the gap, the defect's charge goes from +2 to 0. (+2/0) lies 0.49 eV above the valence-band top and 0.23 eV below the conduction-band bottom. It takes more than one electron at once, but there the charge +1 lies 0.01 eV higher, so near that a negative U isn't shown. No negative state was found to be stable in the gap.", "Counting from the valence-band top, the study from r²SCAN+rVV10's energies, in the same gap, has (+2/+1) at 0.39 eV; (+1/0) at 0.40 eV.", "At a charge of +2, its 6 nearest Pb (at first 3.07 Å away) move about 0.15 Å outwards. At a charge of 0, its 6 nearest Pb (at first 3.07 Å away) move about 0.1 Å inwards.", "No run was made at a negative charge, since the search stops where PBEsol shows no level of the defect's own for more electrons, so such a state isn't ruled out.", "The remaining notes are on the crystal's structure and ground state.", "The crystal's relaxation began in space group Pnma with 8 atoms in the primitive cell, and ended within 0.03 Å of the higher symmetry of space group Fm-3m.", "An estimate puts this formula's other structure higher. It rests on a stored DFT result in our DFT code's r²SCAN+rVV10."]}, "run_times": {"this_property": ["Our DFT code, r²SCAN single point, 2 runs (2 atoms): 3 s (6×6×6 k-mesh) and 4 s (9×9×9 k-mesh) on 4 vCPUs (AMD EPYC).", "Our DFT code, r²SCAN single point with band energies, 3 runs (2 atoms, 7×7×7 k-mesh): from 3 s (bands at 73 k-points) to 4 s (bands at 4 k-points) on 4 vCPUs (AMD EPYC), summing to 10 s.", "Our DFT code, HSE06 single point (2 atoms, 6×6×6 k-mesh): 6 s on 16 vCPUs (AMD EPYC).", "Our DFT code, r²SCAN DFPT Γ-point phonons, permittivity and Born charges with their ground state (2 atoms, 9×9×9 k-mesh, further k-points of its own for the field's response): 20 s on 4 vCPUs (AMD EPYC).", "Our DFT code, r²SCAN DFPT Γ-point phonons with their ground state (2 atoms, 14×14×14 k-mesh): 7 s on 16 vCPUs (AMD EPYC).", "pydefect, finite-size charge corrections, 8 runs: 2 to 3 s each on 4 vCPUs, summing to 20 s.", "Our DFT code, HSE06 single point of the perfect supercell for the step to the valence-band top (54 atoms, 1 k-point): 32 s on 16 vCPUs (Intel Xeon).", "Our DFT code, HSE06 single point with band edges for the step to the valence-band top (2 atoms, 392 k-points): 12 s on 16 vCPUs (Intel Xeon).", "Its runs, timed or not, include those on the perfect crystal, and the semilocal search for the defect's structures."]}}